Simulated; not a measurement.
{"formula": "CaC6", "space_group": "R-3m", "property": "electric field gradients and quadrupole couplings", "method": {"name": "r²SCAN", "program": "dft", "known_error": "In our tests on 74 crystals, 83 quadrupole couplings of various elements lay typically 10% from the measured ones, and within 25% four times in five, though small ones can be far off."}, "notes": ["The gradients are for atoms at rest. Vzz is the tensor's principal value of largest size. A coupling is the size of eQVzz/h, for the isotope's tabulated quadrupole moment Q (Stone, IAEA, INDC(NDS)-0833, 2021)."], "caution": "Some of these results are doubtful; see the notes after them.", "structure": {"cell": {"a": 4.329, "c": 13.372}, "sites": [["Ca", "3a", 0, 0, 0], ["C", "18g", 0.3332, 0, 0.5]], "relaxed_in": "r²SCAN", "starting_structure": "a calculated one from the Materials Cloud three-dimensional crystals database, as copied in the data set Massive Atomic Diversity"}, "values": {"sites": {"Ca": {"Vzz_1e21_V_per_m2": -3.82, "asymmetry": 0.0, "Vzz_axis": "along c", "isotope": "43Ca", "quadrupole_coupling_size_MHz": 3.77, "highest_NQR_line_MHz": 0.808}, "C": {"Vzz_1e21_V_per_m2": 0.37, "asymmetry": 0.19}}}, "ground_state": {"method": "r²SCAN", "program": "dft", "energy_above_hull_meV_per_atom": 37, "magnetic_order": "none"}, "notes_on_the_results": {"notes": ["At C, a coarser mesh of k-points may change the gradient by up to a quarter, or by 0.04 × 10²¹ V/m² where it is small."]}, "run_times": {"this_property": ["r²SCAN single point with electric field gradients (7 atoms, 6,400 k-points): 4 s on 16 vCPUs (AMD EPYC).", "r²SCAN single point with electric field gradients (7 atoms, 2,700 k-points): 5 s on 4 vCPUs (AMD EPYC).", "Together these used 84 vCPU-seconds."]}}